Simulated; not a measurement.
{"formula": "ZnMnF6", "space_group": "R-3", "property": "orbital make-up of the electronic states", "method": {"name": "r²SCAN+U (U = 1.7 eV on Mn), with Löwdin's projections of the states", "program": "our DFT code", "known_error": "In our tests on eleven compounds of Cr to Ni, VASP's U, which acts on other orbitals than our DFT code's, gave the d states 1 to 9 points more of the valence edge, in one made the lowest empty state another band's, and moved the d states' centre up by up to 0.4 eV and the anion's p down by up to 0.6 in the five where those were compared, while another choice of orbitals often changes a share by 10 to 60% of itself."}, "notes": ["Our DFT code projects the states on free atoms' orbitals, made orthogonal by Löwdin's method, and our own script averages over energy, so counts and shares are approximate.", "A shell's centre is the mean energy of the middle 80% of its filled states, over all its element's atoms, and its marks are the means around their 10% and 90% points. Its count includes its share of the bonds, so a formally empty shell has one too.", "What a shell has below the lowest energy that is counted, as in the 2s bands of N, O and F, is left out, so its count can be short.", "In our tests against measurement (in arXiv:1505.05245 and arXiv:2007.11150), r²SCAN put the d states of Zn and Cd 1.6 to 3.2 eV too high.", "Energies are from the valence-band top, and states are counted down to −12 eV, or −17 for Zn 3d. A shell may have gaps between its marks, so its centre is a mean and needn't be a level. Weight in a distant band can pull a mark far out, and the centre too.", "The U lowers the filled states of the shell that it acts on and raises the empty ones, so these figures depend on its size.", "The shares of the highest filled and the lowest empty state are means over any states that are degenerate with them. Those within 0.3 eV can differ, since a flatter band nearby can outweigh that state.", "The rest of the states lies in shells that aren't named, such as most elements' outer s, or in no orbital, as between the atoms. Most metals' empty p shells aren't projected on, so their neighbours' counts and shares take in part of that weight.", "The remaining notes are on the crystal's structure and ground state.", "In our tests on five chlorides and bromides, the gap in r²SCAN with a U was up to 1.5 eV too narrow. We have tested no fluoride, whose gap may be several eV too narrow.", "r²SCAN+U can choose the wrong magnetic order, or give one to a crystal that really has none."], "values": {"filled_shells": {"Zn 3d": {"electrons_per_atom": 9.9, "centre_eV": -2.46, "lower_mark_eV": -4.3, "upper_mark_eV": -0.4}, "Mn 3d": {"electrons_per_atom": 4.6, "centre_eV": -3.51, "lower_mark_eV": -5.1, "upper_mark_eV": -0.4}, "F 2p": {"electrons_per_atom": 5.6, "centre_eV": -2.22, "lower_mark_eV": -4.7, "upper_mark_eV": -0.5}}, "shares_within_0.3_eV_of_the_valence_band_top_percent": {"F 2p": 63, "Zn 3d": 28, "Mn 3d": 7, "the rest": 1}, "shares_within_0.3_eV_of_the_conduction_band_bottom_percent": {"Mn 3d": 60, "F 2p": 33, "the rest": 7}, "shares_of_the_highest_filled_state_percent": {"F 2p": 62, "Mn 3d": 22, "Zn 3d": 15, "the rest": 1}, "shares_of_the_lowest_empty_state_percent": {"Mn 3d": 59, "F 2p": 30, "the rest": 11}, "other_spins_edge_below_the_valence_band_top_eV": 0.08, "other_spins_edge_above_the_conduction_band_bottom_eV": 0.97, "top_and_bottom_have_opposite_spins": false}, "structure": {"cell": {"a": 4.939, "c": 13.283}, "sites": [["Zn", "3a", 0, 0, 0], ["Mn", "3b", 0, 0, 0.5], ["F", "18f", 0.0207, 0.3823, 0.2457]], "relaxed_in": "r²SCAN+U (U = 1.7 eV on Mn)", "starting_structure": "a calculated one from the Materials Project"}, "ground_state": {"method": "r²SCAN+U", "program": "our DFT code", "energy_above_hull_meV_per_atom": 0, "magnetic_order": "ferromagnetic"}, "run_times": {"this_property": ["Our DFT code, r²SCAN+U single point with density of states (8 atoms, 6×6×6 k-mesh, 14×14×14 k-mesh for the density of states, spin-polarised): 18 s on 16 vCPUs (AMD EPYC)."]}}